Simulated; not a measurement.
{"film": "PtSi", "face": "PtSi(011)", "precursor": "Pt(CH3)2(cod)", "co_reactants": ["SiH4"], "abbreviations": {"cod": "1,5-cyclooctadiene, C8H12"}, "about": "A calculated cycle of thermal atomic layer deposition (ALD), in growth on one face of the film itself, so it says nothing of nucleation on another material. Its values are calculated, and use a measurement only where they say so. The precursor and the process may never have been tried, and volatility wasn't calculated. * marks an adsorbed species, (g) a gas and (s) a solid. Formulas show which atoms are joined, and no multiple bonds.", "caveat": "In rev-vdW-DF2's tests of this slab with Cl, CO and an adatom, a finer k-mesh than the energies' moved an energy of adsorption by up to 0.02 eV (1.4%), and more held layers by 0.11 eV (9.7%), where the percentages are of those energies' mean size.", "series": ["Thermal ALD on PtSi(011) with SiH4, in which the metal's precursor changes", "Thermal ALD on PtSi(011) from Pt(CH3)2(cod), in which the co-reactant changes", "Thermal ALD from Pt(CH3)2(cod) and SiH4, in which the film or its face changes"], "conditions": "Pt(CH3)2(cod) at 10 Pa for 2 s, then SiH4 at 100 Pa for 10 s, each followed by 5 s in vacuum.", "method": {"slab": "The slab was cut from the crystal at rev-vdW-DF2's lattice (a = 5.657, b = 3.626, c = 5.967 Å), and is 8.2 Å thick, with its lowest 50% of atoms held and Si outermost. In rev-vdW-DF2 it had the lowest surface energy of 37 endings of 9 low-index faces that aren't polar, each in its smallest cell, at chemical potentials midway between those of the film's equilibria with its two neighbouring solids.", "dft": "Plane-wave PAW DFT in our DFT code. Each adsorbed fragment and each step was calculated alone on a slab about 11 to 14 Å wide. Learned potentials proposed poses and paths, and rev-vdW-DF2 gave the structures and the adsorbates' harmonic vibrations. r²SCAN+rVV10, optB88-vdW and RPBE are single points on those. optB88-vdW is close kin to rev-vdW-DF2, so their agreement shows little. RPBE has no dispersion, and can leave a molecule unbound on those structures, which acts as a false barrier to its landing, so its kinetics means little for bulky precursors.", "network": "The steps were listed by rule: the loss of each ligand, the scissions of small fragments, chosen transfers of H and of ligands, and the ways to volatile products. A step outside that list may be faster. A metal complex or silane that any of our cycles doses is taken only in the pose in which it lands, even where a step makes it on the face. Some have a form that is lower by 0.2 to about 2 eV, so such a step can be far too slow. A larger ligand breaks down only by the one or two routes that a rough search with the learned potential PET-MAD found easiest, and takes H in one order. That choice matters: for one Ru precursor, adding other cycles' carbon fragments cut the growth 7 to 600 times, and the precursor's own deposition thousands of times.", "rates": "Harmonic transition-state theory, on the adsorbates' own modes less a saddle's lowest, with those under 50 cm⁻¹ raised to that, and ideal gases with their full entropy. There's no tunnelling, and equivalent paths count once. Diffusion and a molecule's landing in its adsorbed state are assumed to have no barrier. An atom joins or leaves a solid, with no barrier, as a bare adatom. On a flat face a lone one usually lies well above the solid, so the last ligand may leave more easily at a real step or island. A metal atom can also do so with one of the face's O, as at a kink, and in a further run with one halogen. Either can give etching, which may or may not be real. Where DFT's layers of a compound film's own elements, or of Al or Zn, gather into islands, atoms also pass straight between those and the solids, which can speed etching as well as growth, though a step's values are a lone adatom's. Other atoms first have to leave theirs.", "simulation": "Our own mean-field rate equations, with 15 sites a nm² and nothing fitted to measurements, ran from the clean face for up to 100 cycles. Residues can go on building up for thousands, so even a growth that isn't marked as still changing may later fall, or stop. By-products never return, one with a metal, Si or B but no C or H leaves no faster than its vapour pressure in that functional allows (where it isn't also a reactant, and the calculated solids and 100 Pa of O2 can make it up; RPBE's is often many powers of ten above the others', and can give false etching), and the face keeps its structure. In a cycle, residues stay on top and block the face, and a solid that their chemical potentials favour is only noted. The precursor was also run by itself, on the steps that all its cycles on this face share, and once more with its metal's carbides, nitrides, oxides and phosphides free to grow and one atomic layer of the film within reach. Any carbon of its own can also become graphite, with no barrier, in a third such run, and in no other. In those three its own O, and its N except on a nitride, are crowded as its other fragments are. No other solid has a surface of its own, so the model can miss the growth of an oxide that ends a real window. The cycles ended sooner only where they repeated exactly, or were very slow to integrate. Any others are marked as still changing if their deposit varied by over 5% plus 0.005 atoms a nm² in the last 30, unless they swing. A swing's mean can depend on the time steps. The metal and each calculated compound of the film's two elements can grow, with no barrier to nucleation or to mixing, though a bare metal atom reaches a compound only through its pure solid, and one atomic layer of the earlier film can react in each cycle, or in the whole of a reactant's run by itself. Many windows rest on that depth. Pt2Si3 is left out, as it's unstable to PtSi and Si at 300 °C in all four functionals. Si or B that nothing takes up stays adsorbed, so its dose limits itself by assumption. Bare foreign adatoms that are under 1e-20 a site name no solid, unless the face also holds islands of them, or bare carbon chains.", "crowding": "A fragment's binding weakens as in DFT's layers of it, or of one with the same two or more atoms other than H, and steeply beyond the densest, which a small cell can make too sharp for a large ligand. Any other, and NH3, is raised by the layer's spreading pressure times its van der Waals footprint, and if it's volatile by at most its binding. Any attraction in DFT's layers is left out, unless single atoms gather into islands. A gas with a calculated vapour pressure counts as volatile above 1e-4 Pa, a sharp switch that can itself start or stop the growth. Only this cycle's own layers lend their curves, so another cycle on this face may crowd the same fragment differently. A molecule that may lie on top of the layer takes almost no room, so one that evaporates slowly can pile up past a layer. A metal complex's saddle is raised as its reactants are, and any other by the mean of its two sides. There are no hydrogen bonds between unlike species, so NH3 and H2O are hindered too much. In 5678 of our rev-vdW-DF2 calculations of a fragment or a saddle in a layer of another, made after this rule was chosen, the mean rise was 0.52 eV, and 0.80 eV by this rule, whose mean error was 0.50 eV (77% of the rises' mean size). 40% of those layers were of O, CO, Cl or F, and 75% on pure metals. A full layer can jam, since a step's products need their whole size in it, which can give a false lack of growth. Growth can be very sensitive to those sizes: making one residue 7% smaller cut one cycle's a hundredfold, and giving fragments that differ only in H their own sizes, in place of one, moved some onsets by over 200 K, in several functionals alike. The model also assumes that H crowds only H, that bare metal atoms crowd only each other, that a co-reactant's own O, N, halogen, Si, B, Al or Zn species crowd only each other (but for O beside a halide or oxide precursor), and that all the rest crowd each other. In DFT's layers those groups do crowd each other. The assumption stands in for a real layer's defects and for reactions on top of it, so the groups' amounts can add up to more than a real face holds. One further run has a single group. Where a layer was calculated in two cells, and its lone fragment binds more strongly in the wider one than in the narrower, that gain is left out, as is any smaller repulsion."}, "checks_against_measurements": ["This model missed our pass mark against published processes (70% of each outcome right, and temperatures within 50 K, better than guessing their median and 75% in order). So did an earlier version, whose cases guided its changes. It ran at its own doses, on flat faces, and is fitted to no case, but wasn't built blind to any. Growth counted, self-limited or not, at any temperature that the paper tried, unless one foreign solid stayed favoured. The figures are rev-vdW-DF2's. Its new cases are too few for a pass. Of 6 processes that grew the metal, it grew it in 3, but all of those are just old cases with one more dose. In 6 that grew an oxide or a nitride, it grew no metal, but nothing else either. For 7 precursors, its temperatures of decomposition were a mean 219 K from the published ones (42% of the absolute temperature; +162 K with its sign), or 120 K (23%; +40 K) if their carbon can become graphite, against 85 K for guessing their median. Many of the published ones are only upper bounds, and one is disputed. On the old cases, which are no test of the changes, it grew the metal in 19 of the 24 that did (RPBE in 4, and rev-vdW-DF2 in 2 if every adsorbate crowds every other), and wrongly in 3 of the 11 that didn't. It was off by 78 K (16%; +58 K) in 18 lowest reported temperatures of growth, against 47 K for guessing, and by 267 K (50%; +255 K) in 8 of decomposition, or 126 K (24%; +37 K) with graphite, against 86 K. Temperatures outside 50 to 650 °C count as those ends, and without graphite 9 of the 15 precursors didn't decompose below 650 °C. Most of the processes that grew the metal burn the ligands of Ru, Rh or Ir, and none confirms the model's growth from a chloride, or of a silicide or an aluminide.", "Against the tabulated enthalpies of 26 whole reactions of 12 precursors (halides, carbonyls and RuO₄), for each molecule of precursor, the mean absolute error was 1.57 eV (47% of the mean size) in rev-vdW-DF2, 1.59 (47%) in r²SCAN+rVV10, 1.94 (57%) in optB88-vdW and 1.76 (52%) in RPBE. Every one was too far uphill in every method, so the methods' spread doesn't show this error. VASP repeated three of them in all but RPBE, and was a further 0.05 to 0.36 eV uphill (2% to 13% of the error). In rev-vdW-DF2, 93 differences between them of over 0.3 eV (5.1 on average) were 15% off, and 95% had the right sign. So rev-vdW-DF2 missed our pass mark (0.5 eV and 15%). For 3 that burn two precursors' ligands, the mean absolute error was 5.53 eV (8.9% of the mean size) in rev-vdW-DF2, 4.46 (7.1%) in r²SCAN+rVV10, 5.67 (9.1%) in optB88-vdW and 4.88 (7.8%) in RPBE. So rev-vdW-DF2 missed our pass mark (the same).", "Against 15 barriers of small molecules on Ru, Rh, Ir and NiAl, derived from measurements (three are those of functionals that match molecular beams, one of them RPBE), the mean absolute error was 0.41 eV (46% of the mean size) in rev-vdW-DF2, 0.50 (55%) in r²SCAN+rVV10, 0.35 (39%) in optB88-vdW and 0.16 (18%) in RPBE. On average rev-vdW-DF2 put the 7 from the gas 0.56 eV (77%) too low, the 5 splittings on the surface 0.29 eV (31%) too low and the 3 recombinations 0.28 eV (22%) too high. In rev-vdW-DF2, 29 differences between them of over 0.2 eV (0.87 on average) were 58% off, and 86% had the right sign. So rev-vdW-DF2 missed our pass mark (0.2 eV and 25%, with differences under 50% off and 85% right in sign). RPBE met it. Trends between faces are barely tested. No measured case had a halogen, a precursor or a large ligand, or was on Mo or a silicide.", "Against 9 binding energies of H, O and small molecules on Ru, Rh and Ir, derived from measurements, the mean absolute error was 0.33 eV (29% of the mean size) in rev-vdW-DF2, 0.49 (43%) in r²SCAN+rVV10, 0.33 (29%) in optB88-vdW and 0.29 (25%) in RPBE. In rev-vdW-DF2, all of them were too strong. RPBE's error is mostly that of NH₃ and two alkanes, which it binds too weakly or not at all. In rev-vdW-DF2, 7 differences between them of over 0.2 eV (0.61 on average) were 25% off, and 100% had the right sign. So rev-vdW-DF2 missed our pass mark (0.2 eV and 25%, with differences under 50% off and 85% right in sign). Trends between faces are barely tested. No measured case had a halogen, a precursor or a large ligand, or was on Mo or a compound."], "this_network": {"fragments": 59, "steps": {"with a saddle": 78, "with no saddle on their lowest proposed path": 1, "with an estimated top": 1}, "layers": 11}, "how_steps_are_given": "Each functional's list is the reaction energy and the barrier (electronic, in eV), and log10 of the rate constant per second at 200, 300 and 400 °C. All are for the bare face, and count from reactants that lie apart, so crowding changes them. A rate is the constant times each reactant's coverage, and a landing's is for one site at its dose's pressure. The bonds and the prefactor are rev-vdW-DF2's, and the prefactor goes with the electronic barrier at 300 °C. The lists of fastest steps rank only scissions, chosen transfers and desorption, and not additions or most other reverse steps, which may be faster.", "cycle": {"simulation": "rev-vdW-DF2's at 625 °C", "outcome": "self-limited growth, with solid SiC favoured", "its last cycle's balance for each Pt atom, to two figures, without traces but with side reactions, which an endless supply of gas can make huge": "Pt(CH3)2(cod)(g) + SiH4(g) → PtSi(s) + 0.48 C2H4(g) + 4 C2H2(g) + 4.5 H2(g) + 0.99 CH3(g)", "route": "One closed route along that cycle's net flows, for one unit of PtSi. Others run beside it, so its net reaction needn't be the balance.", "net": {"reaction": "Pt(CH3)2(cod)(g) + SiH4(g) → PtSi(s) + 5 C2H2(g) + 6 H2(g)", "electronic energy, and free energy at 200, 300 and 400 °C with each gas at 1 bar, in eV": {"rev-vdW-DF2": [11.1, 3.55, 2.25, 0.93], "r²SCAN+rVV10": [11.97, 4.42, 3.12, 1.8], "optB88-vdW": [10.92, 3.37, 2.08, 0.76], "RPBE": [10.14, 2.59, 1.29, -0.03]}, "agreement": "The functionals agree on the sign at 300 °C, where they differ by up to 1.83 eV, or 84% of its mean size.", "by_other_methods": {"about": "Enthalpy at 298 K, partly from measurement. The gases and the solid's free atoms are in each method, in Gaussians, with rev-vdW-DF2's vibrations. The atoms condense by their elements' measured enthalpies of sublimation (CRC Handbook, 2000), and a compound forms from its elements in rev-vdW-DF2. It has no spin–orbit coupling, whose lowering of a heavy atom would put deposition further downhill. No rate or simulation uses it. Against the tabulated enthalpies of 12 reductions of gaseous halides and oxides by H₂, the mean absolute error was 0.46 eV (20% of the mean size) in ωB97M-V, 0.55 (23%) in ωB97M(2) and 0.35 (15%) in CCSD(T). So ωB97M-V missed our pass mark (0.5 eV and 15%). On the 26 reactions by which the slabs' methods were checked, the mean absolute error was 0.72 eV (21% of the mean size) in ωB97M-V, 0.85 (25%) in ωB97M(2) and 0.32 (9.4%) in CCSD(T). On the 3 that burn ligands, the mean absolute error was 1.68 eV (2.7% of the mean size) in ωB97M-V, 1.68 (2.7%) in ωB97M(2) and 0.32 (2.1%) in CCSD(T) (on the 1 that gave a value). No scored case had Rh or Ir.", "enthalpy_at_25_°C_eV": {"CCSD(T)": 8.99, "ωB97M-V": 9.22, "ωB97M(2)": 9.55}}}, "doses": [{"dose": "Pt(CH3)2(cod)", "sum": "Pt(CH3)2(cod)(g) + Si* → PtSi(s) + CH2CCHCHCHCHCC* + C2H2(g) + 5 H2(g)", "steps": [{"step": "Pt(CH3)2(cod)(g) → Pt(CH3)2(cod)*", "rev-vdW-DF2": [-2.03, 0.0, 3.6, 3.6, 3.6], "r²SCAN+rVV10": [-2.5, 0.0, 3.6, 3.6, 3.6], "optB88-vdW": [-2.13, 0.0, 3.6, 3.6, 3.6], "RPBE": [-0.22, 0.0, -0.1, -0.3, -0.5]}, {"step": "Pt(CH3)2(cod)* → Pt(CH3)(cod)* + CH3*, with no saddle by assumption", "note": "Many starts of Pt(CH3)2(cod)* fell apart as they relaxed on the learned potential PET-MAD, so the simulation lets it split and rejoin with no saddle, beside any path that has one. DFT didn't test that.", "reaction_energy_eV": {"rev-vdW-DF2": -1.43, "r²SCAN+rVV10": -1.63, "optB88-vdW": -1.37, "RPBE": -1.61}}, {"step": "Pt(CH3)(cod)* → Pt(cod)* + CH3*", "rev-vdW-DF2": [-1.39, 0.36, 8.8, 9.4, 9.8], "r²SCAN+rVV10": [-1.54, 0.34, 8.9, 9.5, 9.9], "optB88-vdW": [-1.31, 0.41, 8.2, 9.0, 9.5], "RPBE": [-1.76, 0.41, 8.2, 8.9, 9.4], "bonds_at_the_saddle": "Pt–C 2.40 Å", "log10_prefactor": 12.5}, {"step": "Pt(cod)* → Pt(cyclo[CH2CH2CHCHCH2CHCHCH])* + H*", "rev-vdW-DF2": [-0.63, 1.13, 2.1, 3.9, 5.1], "r²SCAN+rVV10": [-0.8, 1.22, 1.1, 3.0, 4.4], "optB88-vdW": [-0.61, 1.12, 2.2, 3.9, 5.2], "RPBE": [-0.06, 1.61, -3.0, -0.3, 1.6], "bonds_at_the_saddle": "C–H 1.59 Å", "log10_prefactor": 13.8}, {"step": "Pt(cyclo[CH2CH2CHCHCH2CHCHCH])* → Pt* + cyclo[CH2CH2CHCHCH2CHCHCH]*", "note": "Its lowest proposed path only rose, with no saddle, so the barrier is a lower bound for that path.", "rev-vdW-DF2": [0.73, 1.35, 0.6, 2.9, 4.6], "r²SCAN+rVV10": [0.76, 1.38, 0.2, 2.6, 4.3], "optB88-vdW": [0.65, 1.27, 1.4, 3.6, 5.1], "RPBE": [0.81, 1.11, 3.1, 5.0, 6.3], "log10_prefactor": 14.7}, {"step": "cyclo[CH2CH2CHCHCH2CHCHCH]* → cyclo[CH2CHCHCHCH2CHCHCH]* + H*", "rev-vdW-DF2": [-0.27, 0.88, 6.3, 7.7, 8.7], "r²SCAN+rVV10": [-0.4, 0.92, 5.9, 7.4, 8.4], "optB88-vdW": [-0.31, 0.89, 6.2, 7.6, 8.6], "RPBE": [-0.41, 0.8, 7.2, 8.5, 9.4], "bonds_at_the_saddle": "C–H 1.44 Å", "log10_prefactor": 15.5}, {"step": "cyclo[CH2CHCHCHCH2CHCHCH]* → cyclo[CH2CHCHCHCHCHCHCH]* + H*", "rev-vdW-DF2": [0.1, 0.84, 5.3, 6.6, 7.5], "r²SCAN+rVV10": [0.05, 0.85, 5.2, 6.5, 7.4], "optB88-vdW": [0.13, 0.85, 5.2, 6.5, 7.4], "RPBE": [0.16, 0.74, 6.3, 7.4, 8.2], "bonds_at_the_saddle": "C–H 1.49 Å", "log10_prefactor": 14.0}, {"step": "cyclo[CH2CHCHCHCHCHCHCH]* → cyclo[CCH2CHCHCHCHCHCH]* + H*", "rev-vdW-DF2": [-0.25, 1.1, 3.6, 5.4, 6.7], "r²SCAN+rVV10": [-0.38, 1.17, 2.9, 4.8, 6.2], "optB88-vdW": [-0.32, 1.11, 3.5, 5.3, 6.6], "RPBE": [-0.68, 0.7, 7.9, 8.9, 9.7], "bonds_at_the_saddle": "C–H 1.50 Å", "log10_prefactor": 15.1}, {"step": "cyclo[CCH2CHCHCHCHCHCH]* → cyclo[CCH2CCHCHCHCHCH]* + H*", "rev-vdW-DF2": [0.36, 1.55, -1.9, 0.7, 2.6], "r²SCAN+rVV10": [0.29, 1.66, -3.1, -0.3, 1.7], "optB88-vdW": [0.35, 1.61, -2.6, 0.2, 2.1], "RPBE": [0.27, 1.51, -1.5, 1.0, 2.8], "bonds_at_the_saddle": "C–H 1.76 Å", "log10_prefactor": 14.3}, {"step": "cyclo[CCH2CCHCHCHCHCH]* → cyclo[CCCH2CCHCHCHCH]* + H*", "rev-vdW-DF2": [0.42, 1.26, 1.2, 3.3, 4.7], "r²SCAN+rVV10": [0.32, 1.27, 1.0, 3.1, 4.6], "optB88-vdW": [0.46, 1.28, 1.0, 3.1, 4.6], "RPBE": [0.84, 1.5, -1.4, 1.1, 2.9], "bonds_at_the_saddle": "C–H 1.70 Å", "log10_prefactor": 14.3}, {"step": "cyclo[CCCH2CCHCHCHCH]* → CH2CCHCHCHCHCC*", "rev-vdW-DF2": [-0.33, 0.55, 8.6, 9.6, 10.3], "r²SCAN+rVV10": [-0.47, 0.56, 8.5, 9.5, 10.3], "optB88-vdW": [-0.41, 0.45, 9.6, 10.5, 11.1], "RPBE": [-0.84, 0.04, 13.0, 13.1, 13.1], "bonds_at_the_saddle": "C–C 2.19 Å", "log10_prefactor": 14.4}, {"step": "CH3* → CH2* + H*", "times": "2", "rev-vdW-DF2": [0.87, 1.88, -6.5, -3.2, -0.9], "r²SCAN+rVV10": [0.83, 2.0, -7.8, -4.3, -1.8], "optB88-vdW": [0.9, 1.95, -7.2, -3.8, -1.4], "RPBE": [1.0, 2.07, -8.6, -4.9, -2.3], "bonds_at_the_saddle": "C–H 1.79 Å", "log10_prefactor": 13.3}, {"step": "CH2* → CH* + H*", "rev-vdW-DF2": [0.46, 1.82, -4.7, -1.5, 0.7], "r²SCAN+rVV10": [0.35, 1.89, -5.5, -2.2, 0.1], "optB88-vdW": [0.41, 1.85, -5.0, -1.8, 0.5], "RPBE": [0.46, 1.83, -4.8, -1.6, 0.6], "bonds_at_the_saddle": "C–H 1.88 Å", "log10_prefactor": 14.4}, {"step": "CH2* + CH* → CH2CH*", "rev-vdW-DF2": [-1.36, 0.74, 5.1, 6.4, 7.4], "r²SCAN+rVV10": [-1.3, 0.92, 3.2, 4.9, 6.1], "optB88-vdW": [-1.41, 0.77, 4.8, 6.2, 7.2], "RPBE": [-1.6, 0.79, 4.6, 6.1, 7.1], "bonds_at_the_saddle": "C–C 2.14 Å", "log10_prefactor": 13.0}, {"step": "CH2CH* → C2H2* + H*", "rev-vdW-DF2": [-0.04, 1.46, -2.0, 0.4, 2.1], "r²SCAN+rVV10": [-0.2, 1.48, -2.3, 0.2, 1.9], "optB88-vdW": [0.0, 1.58, -3.3, -0.7, 1.2], "RPBE": [0.0, 1.65, -4.1, -1.3, 0.7], "bonds_at_the_saddle": "C–H 1.39 Å", "log10_prefactor": 13.2}, {"step": "C2H2* → C2H2(g)", "rev-vdW-DF2": [2.28, 2.28, -6.7, -2.6, 0.3], "r²SCAN+rVV10": [2.59, 2.59, -10.0, -5.3, -2.1], "optB88-vdW": [2.25, 2.25, -6.4, -2.3, 0.5], "RPBE": [1.87, 1.87, -2.3, 1.0, 3.3], "log10_prefactor": 17.5}, {"step": "2 H* → H2*", "times": "5", "rev-vdW-DF2": [1.23, 1.66, -3.5, -0.6, 1.4], "r²SCAN+rVV10": [1.59, 1.9, -6.1, -2.7, -0.3], "optB88-vdW": [1.2, 1.7, -4.0, -1.0, 1.1], "RPBE": [1.2, 1.7, -3.9, -0.9, 1.2], "bonds_at_the_saddle": "H–H 0.98 Å", "log10_prefactor": 14.0}, {"step": "H2* → H2(g)", "times": "5", "rev-vdW-DF2": [0.05, 0.05, 11.8, 11.7, 11.6], "r²SCAN+rVV10": [0.05, 0.05, 11.8, 11.8, 11.7], "optB88-vdW": [0.07, 0.07, 11.6, 11.5, 11.5], "RPBE": [-0.01, 0.0, 12.4, 12.3, 12.1], "log10_prefactor": 12.2}, {"step": "Pt* → Pt(s)", "reaction_energy_eV": {"rev-vdW-DF2": -0.51, "r²SCAN+rVV10": -0.51, "optB88-vdW": -0.49, "RPBE": -0.42}}, {"step": "Pt(s) + Si* → PtSi(s)", "reaction_energy_eV": {"rev-vdW-DF2": -1.54, "r²SCAN+rVV10": -1.6, "optB88-vdW": -1.52, "RPBE": -1.53}}]}, {"dose": "SiH4", "sum": "CH2CCHCHCHCHCC* + SiH4(g) → 4 C2H2(g) + H2(g) + Si*", "steps": [{"step": "CH2CCHCHCHCHCC* → CH2CCHCH* + CHCHCC*", "rev-vdW-DF2": [-0.12, 2.01, -8.5, -4.9, -2.4], "r²SCAN+rVV10": [-0.32, 2.06, -9.0, -5.3, -2.7], "optB88-vdW": [-0.15, 2.09, -9.4, -5.6, -2.9], "RPBE": [-0.18, 2.44, -13.1, -8.7, -5.6], "bonds_at_the_saddle": "C–C 2.08 Å", "log10_prefactor": 12.8}, {"step": "CH2CCHCH* → CH2CCHC* + H*", "rev-vdW-DF2": [1.14, 2.3, -10.0, -5.9, -3.1], "r²SCAN+rVV10": [1.11, 2.42, -11.3, -7.0, -4.0], "optB88-vdW": [1.2, 2.39, -11.0, -6.8, -3.8], "RPBE": [1.23, 2.48, -11.9, -7.5, -4.4], "bonds_at_the_saddle": "C–H 1.74 Å", "log10_prefactor": 14.3}, {"step": "CH2CCHC* → CH2C* + CHC*", "rev-vdW-DF2": [0.94, 1.81, -3.8, -0.5, 1.8], "r²SCAN+rVV10": [0.91, 1.85, -4.3, -0.9, 1.4], "optB88-vdW": [0.8, 1.68, -2.4, 0.6, 2.7], "RPBE": [0.66, 1.68, -2.4, 0.6, 2.7], "bonds_at_the_saddle": "C–C 2.40 Å", "log10_prefactor": 15.3}, {"step": "CHCHCC* → CCHCC* + H*", "rev-vdW-DF2": [0.73, 1.8, -4.8, -1.7, 0.5], "r²SCAN+rVV10": [0.71, 1.91, -5.8, -2.6, -0.3], "optB88-vdW": [0.75, 1.89, -5.7, -2.5, -0.2], "RPBE": [0.99, 2.1, -7.9, -4.3, -1.7], "bonds_at_the_saddle": "C–H 1.48 Å", "log10_prefactor": 14.2}, {"step": "CCHCC* → CHC* + C2*", "rev-vdW-DF2": [1.48, 2.1, -8.1, -4.3, -1.6], "r²SCAN+rVV10": [1.42, 2.14, -8.6, -4.7, -2.0], "optB88-vdW": [1.41, 2.08, -7.9, -4.2, -1.5], "RPBE": [1.15, 2.03, -7.3, -3.7, -1.1], "bonds_at_the_saddle": "C–C 2.15 Å", "log10_prefactor": 14.2}, {"step": "SiH4(g) → SiH4*", "rev-vdW-DF2": [-0.22, 0.0, 5.2, 5.1, 5.1], "r²SCAN+rVV10": [-0.24, 0.0, 5.2, 5.1, 5.1], "optB88-vdW": [-0.28, 0.0, 5.2, 5.1, 5.1], "RPBE": [0.13, 0.13, 2.7, 3.2, 3.6]}, {"step": "CH2C* → CHC* + H*", "rev-vdW-DF2": [-0.18, 0.81, 6.2, 7.4, 8.3], "r²SCAN+rVV10": [-0.32, 0.79, 6.5, 7.7, 8.5], "optB88-vdW": [-0.2, 0.86, 5.7, 7.1, 8.0], "RPBE": [-0.2, 0.88, 5.5, 6.9, 7.8], "bonds_at_the_saddle": "C–H 1.35 Å", "log10_prefactor": 14.6}, {"step": "SiH4* → SiH3* + H*", "rev-vdW-DF2": [-1.32, 0.4, 7.7, 8.3, 8.8], "r²SCAN+rVV10": [-1.63, 0.3, 8.7, 9.2, 9.5], "optB88-vdW": [-1.26, 0.49, 6.7, 7.6, 8.1], "RPBE": [-1.31, 0.53, 6.3, 7.2, 7.8], "bonds_at_the_saddle": "Si–H 1.69 Å", "log10_prefactor": 11.8}, {"step": "SiH3* → SiH2* + H*", "rev-vdW-DF2": [-0.28, 0.72, 4.3, 5.6, 6.5], "r²SCAN+rVV10": [-0.41, 0.74, 4.1, 5.4, 6.3], "optB88-vdW": [-0.21, 0.81, 3.4, 4.8, 5.8], "RPBE": [-0.11, 0.95, 1.8, 3.5, 4.7], "bonds_at_the_saddle": "Si–H 1.77 Å", "log10_prefactor": 11.9}, {"step": "SiH2* → SiH* + H*", "rev-vdW-DF2": [-0.39, 0.61, 7.3, 8.3, 9.0], "r²SCAN+rVV10": [-0.42, 0.65, 6.9, 8.0, 8.7], "optB88-vdW": [-0.35, 0.68, 6.6, 7.7, 8.5], "RPBE": [-0.4, 0.62, 7.3, 8.3, 9.0], "bonds_at_the_saddle": "Si–H 1.89 Å", "log10_prefactor": 13.7}, {"step": "SiH* → Si* + H*", "rev-vdW-DF2": [-0.32, 0.44, 9.1, 9.8, 10.3], "r²SCAN+rVV10": [-0.53, 0.49, 8.6, 9.4, 9.9], "optB88-vdW": [-0.29, 0.46, 8.8, 9.6, 10.1], "RPBE": [-0.44, 0.46, 8.8, 9.6, 10.1], "bonds_at_the_saddle": "Si–H 1.93 Å", "log10_prefactor": 13.6}, {"step": "C2* + H* → CHC*", "rev-vdW-DF2": [-0.89, 1.09, 1.9, 3.9, 5.2], "r²SCAN+rVV10": [-0.77, 1.2, 0.7, 2.9, 4.4], "optB88-vdW": [-0.93, 1.13, 1.5, 3.5, 5.0], "RPBE": [-1.04, 1.15, 1.3, 3.3, 4.8], "bonds_at_the_saddle": "C–H 1.63 Å", "log10_prefactor": 13.4}, {"step": "CHC* + H* → C2H2*", "times": "4", "rev-vdW-DF2": [-0.66, 1.56, -2.9, -0.1, 1.8], "r²SCAN+rVV10": [-0.61, 1.77, -5.2, -2.0, 0.2], "optB88-vdW": [-0.59, 1.62, -3.5, -0.7, 1.3], "RPBE": [-0.55, 1.6, -3.3, -0.5, 1.5], "bonds_at_the_saddle": "C–H 1.37 Å", "log10_prefactor": 13.5}, {"step": "C2H2* → C2H2(g)", "times": "4", "values": "as above"}, {"step": "2 H* → H2*", "values": "as above"}, {"step": "H2* → H2(g)", "values": "as above"}]}]}, "competing_reactions": {"fastest_steps_of_each_reactant_and_ligand": {"Pt(CH3)2(cod)*": [{"step": "Pt(CH3)2(cod)* → Pt(CH3)(cod)* + CH3*, with no saddle by assumption", "values": "as above"}, {"step": "Pt(CH3)2(cod)* → Pt(CH3)(cod)* + CH3*", "note": "Its top is the highest of several saddles.", "rev-vdW-DF2": [-1.43, 0.39, 8.5, 9.2, 9.7], "r²SCAN+rVV10": [-1.63, 0.42, 8.1, 8.9, 9.5], "optB88-vdW": [-1.37, 0.44, 8.0, 8.8, 9.4], "RPBE": [-1.61, 0.42, 8.2, 8.9, 9.5], "bonds_at_the_saddle": "Pt–C 2.29 Å", "log10_prefactor": 12.7}, {"step": "Pt(CH3)2(cod)* → Pt(CH3)2* + cod*", "note": "Its top is the highest of several saddles.", "rev-vdW-DF2": [-0.9, 3.6, 5.5, 6.8], "r²SCAN+rVV10": [-1.0, 1.13, 2.4, 4.5, 6.0], "optB88-vdW": [-0.87, 1.02, 3.4, 5.4, 6.7], "RPBE": [-1.72, 7.3, 8.5, 9.4], "bonds_at_the_saddle": "Pt–C 2.30 Å", "log10_prefactor": 14.4}, {"step": "Pt(CH3)2(cod)* → Pt(CH3)2(cod)(g)", "rev-vdW-DF2": [2.03, 2.03, -2.5, 1.2, 3.7], "r²SCAN+rVV10": [2.5, 2.5, -7.5, -3.0, 0.2], "optB88-vdW": [2.13, 2.13, -3.6, 0.3, 2.9], "RPBE": [0.22, 0.22, 13.0, 13.1, 13.1], "log10_prefactor": 19.0}], "SiH4*": [{"step": "SiH4* → SiH4(g)", "rev-vdW-DF2": [0.22, 0.22, 11.7, 12.0, 12.1], "r²SCAN+rVV10": [0.24, 0.24, 11.6, 11.8, 11.9], "optB88-vdW": [0.28, 0.28, 11.1, 11.4, 11.6], "RPBE": [-0.13, 0.0, 13.0, 13.1, 13.1], "log10_prefactor": 13.9}, {"step": "SiH4* → SiH3* + H*", "values": "as above"}], "CH3*": [{"step": "CH3* → CH2* + H*", "values": "as above"}, {"step": "CH3* → CH3(g)", "rev-vdW-DF2": [3.03, 3.03, -14.7, -9.3, -5.6], "r²SCAN+rVV10": [3.08, 3.08, -15.2, -9.8, -6.0], "optB88-vdW": [2.99, 2.99, -14.3, -9.0, -5.3], "RPBE": [2.65, 2.65, -10.7, -6.0, -2.8], "log10_prefactor": 17.3}], "cod*": [{"step": "cod* → cyclo[CH2CH2CHCHCH2CHCHCH]* + H*", "rev-vdW-DF2": [-0.43, 1.09, 2.1, 3.9, 5.1], "r²SCAN+rVV10": [-0.61, 1.1, 2.0, 3.8, 5.1], "optB88-vdW": [-0.38, 1.22, 0.8, 2.8, 4.2], "RPBE": [0.26, 1.78, -5.1, -2.1, 0.0], "bonds_at_the_saddle": "C–H 1.44 Å", "log10_prefactor": 13.5}, {"step": "cod* → cod(g)", "rev-vdW-DF2": [1.95, 1.95, -1.8, 1.7, 4.1], "r²SCAN+rVV10": [2.31, 2.31, -5.6, -1.4, 1.4], "optB88-vdW": [1.98, 1.98, -2.1, 1.5, 3.9], "RPBE": [1.0, 1.0, 8.3, 10.0, 11.2], "log10_prefactor": 18.8}]}, "the_precursor_alone": {"about": "One dose and purge of the precursor on the clean face at 400 °C, in rev-vdW-DF2's simulation.", "gases_given_off_less_taken_up_per_nm2": {"H2(g)": 9.1, "CH3(g)": 4.0, "Pt(CH3)2(cod)(g)": -2.8, "C2H4(g)": 0.79, "CH4(g)": 0.012}, "left_on_each_nm2": {"CH2CCHCHCHCHCC*": 2.8}, "one_of_its_routes": "PtSi(s) + Pt(CH3)2(cod)(g) → Pt2Si(s) + CH2CCHCHCHCHCC* + 3 H2(g) + 2 CH3(g)", "steps": [{"step": "Pt(CH3)2(cod)(g) → Pt(CH3)2(cod)*", "values": "as above"}, {"step": "Pt(CH3)2(cod)* → Pt(CH3)(cod)* + CH3*, with no saddle by assumption", "values": "as above"}, {"step": "Pt(CH3)(cod)* → Pt(cod)* + CH3*", "values": "as above"}, {"step": "Pt(cod)* → Pt(cyclo[CH2CH2CHCHCH2CHCHCH])* + H*", "values": "as above"}, {"step": "Pt(cyclo[CH2CH2CHCHCH2CHCHCH])* → Pt* + cyclo[CH2CH2CHCHCH2CHCHCH]*", "values": "as above"}, {"step": "cyclo[CH2CH2CHCHCH2CHCHCH]* → cyclo[CH2CHCHCHCH2CHCHCH]* + H*", "values": "as above"}, {"step": "cyclo[CH2CHCHCHCH2CHCHCH]* → cyclo[CH2CHCHCHCHCHCHCH]* + H*", "values": "as above"}, {"step": "cyclo[CH2CHCHCHCHCHCHCH]* → cyclo[CCH2CHCHCHCHCHCH]* + H*", "values": "as above"}, {"step": "cyclo[CCH2CHCHCHCHCHCH]* → cyclo[CCH2CCHCHCHCHCH]* + H*", "values": "as above"}, {"step": "cyclo[CCH2CCHCHCHCHCH]* → cyclo[CCCH2CCHCHCHCH]* + H*", "values": "as above"}, {"step": "cyclo[CCCH2CCHCHCHCH]* → CH2CCHCHCHCHCC*", "values": "as above"}, {"step": "CH3* → CH3(g)", "times": "2", "values": "as above"}, {"step": "2 H* → H2*", "times": "3", "values": "as above"}, {"step": "H2* → H2(g)", "times": "3", "values": "as above"}, {"step": "Pt* → Pt(s)", "values": "as above"}, {"step": "2 PtSi(s) → Pt2Si(s) + Si*", "reaction_energy_eV": {"rev-vdW-DF2": 0.81, "r²SCAN+rVV10": 0.72, "optB88-vdW": 0.77, "RPBE": 0.7}}, {"step": "Pt(s) + Si* → PtSi(s)", "values": "as above"}]}, "by_thermodynamics": {"about": "Each reactant's most favourable overall reaction by itself or with the film, whatever its rate, among the calculated solids and this network's gases, by rev-vdW-DF2's free energy at 300 °C.", "Pt(CH3)2(cod)": {"reaction": "PtSi(s) + Pt(CH3)2(cod)(g) → Pt2Si(s) + 11/2 C(s) + 9/2 CH4(g)", "electronic energy, and free energy at 200, 300 and 400 °C with each gas at 1 bar, in eV": {"rev-vdW-DF2": [-5.23, -7.67, -8.12, -8.56], "r²SCAN+rVV10": [-5.54, -7.97, -8.42, -8.86], "optB88-vdW": [-5.32, -7.75, -8.21, -8.64], "RPBE": [-5.04, -7.47, -7.92, -8.36]}, "agreement": "The functionals agree on the sign at 300 °C, where they differ by up to 0.50 eV, or 6% of its mean size."}, "SiH4": {"reaction": "SiH4(g) → Si(s) + 2 H2(g)", "electronic energy, and free energy at 200, 300 and 400 °C with each gas at 1 bar, in eV": {"rev-vdW-DF2": [-0.24, -0.74, -0.84, -0.94], "r²SCAN+rVV10": [-0.18, -0.69, -0.78, -0.88], "optB88-vdW": [-0.2, -0.7, -0.8, -0.9], "RPBE": [0.0, -0.51, -0.6, -0.7]}, "agreement": "The functionals agree on the sign at 300 °C, where they differ by up to 0.24 eV, or 32% of its mean size."}}, "decomposition_in_the_gas": {"method": "Single points in Gaussian bases in our DFT code, on PBE0-D3(BJ) structures, for the single steps that a search with the learned potential OrbMol-v2 found likeliest. Saddles have transition-state theory's rates, and bonds that break without one a ceiling, from rejoining at every collision. The rates are for 10 Pa of the vapour in 100 Pa of N2, and are forward ones alone, so less is lost where the products rejoin. Surfaces, chains and routes of several steps aren't counted, and can be far faster. Against 5 measured rates of silanes' and aluminium alkyls' eliminations at high pressure, the rates were off by a mean factor of 18.1 in ωB97M-V, 19.8 in PBE0-D3(BJ) and 86.0 in r²SCAN-D4. As free-energy barriers, in ωB97M-V, 8 differences between them of over 0.2 eV (0.68 on average) were 29% off, and 100% had the right sign. So ωB97M-V missed our pass mark (tenfold, with differences under 50% off and 85% right in sign). No transition metal's rate was checked, nor the slowing at low pressure. These rates aren't in the simulation.", "Pt(CH3)2(cod)": {"fastest_at_400_°C": "Pt(CH3)2(cod) → Pt(CH3)2 + cod", "doubts": ["The total lacks Pt(CH3)2(cod) → Pt(cod) + C2H6, which has no rate but may be faster.", "A cyclic diene can pass its hydrogens to the metal and on to another ligand, or lose them as H2, in several steps, which the total lacks."], "log10 of a ceiling on the calculated channels' forward rate per second at 200, 300 and 400 °C": {"ωB97M-V": [-5.3, -0.9, 2.2], "PBE0-D3(BJ)": [-5.6, -1.1, 2.0], "r²SCAN-D4": [-6.0, -1.4, 1.7], "ωB97M(2)": [-8.2, -3.2, 0.2], "CCSD(T)": [-5.4, -0.9, 2.2]}}, "SiH4": {"fastest_at_400_°C": "SiH4 → SiH2 + H2", "doubts": ["This molecule is one of the check's. At 837 °C and high pressure, ωB97M-V's rate for single molecules is 7.4 times too slow."], "log10 of the calculated channels' forward rate per second at 200, 300 and 400 °C": {"ωB97M-V": [-13.9, -9.4, -6.3], "PBE0-D3(BJ)": [-14.8, -10.2, -6.9], "r²SCAN-D4": [-15.2, -10.5, -7.2], "ωB97M(2)": [-14.9, -10.2, -7.0], "CCSD(T)": [-14.4, -9.8, -6.7]}}}}, "simulated_growth": {"about": "Simulated every 25 °C. Growth is the metal's atoms a nm² in the last cycle, and counts from 0.15. It's unlimited, as in chemical vapour deposition, if it's over 30 or if a dose of the precursor by itself still deposits over a quarter as much after 200 to 1,900 s of it, on the shared steps, which lack any traps or routes that this cycle's add. That deposit may then still be changing, by tenfold or more. What one reactant deposits otherwise is named at about that share, and etching is a net loss of the metal. Such rates assume an endless supply of gas. Self-limited growth needn't be saturated, since the cycle may clear the residues that stop a reactant by itself. A window is where growth is self-limited, the metal's share of the deposit is within 9 at.% of the film's, the precursor doesn't go on depositing with its residues, and no foreign solid is named. One is named only if it's favoured at the end of every dose (in unlimited growth, of the precursor's), among the elements and the incomplete set of compounds, nearly all binary, that were calculated. The face also has to hold over one atom a nm² of each of its foreign elements, even if only in whole ligands, so a solid may be favoured within a window too. Of several, the one that gains most for each of its atoms is named, though another may be more stable. Where the cycles swing, and no solid passes that test in all of them, one that passes it in over half of them is named. All four functionals put every checked deposition from a halide, a carbonyl or RuO4 too far uphill, by about half of its enthalpy's mean size, so a lack of growth, or etching, may be false even where they agree.", "doubt": "Any metal from the precursor by itself grows at this compound face's rates, though it would soon cover the face, so such growth may be false. The precursor's carbon has no sink in the model's main runs, so any that stays shuts the face, and limits the growth by assumption. A lack of deposition by the precursor alone, or a window's upper end, is therefore no sign that it's stable. In the other limit, if its carbon can also become graphite with no barrier, which may be too easy, the precursor alone first goes on depositing at 550 °C in rev-vdW-DF2. Only bare C atoms and chains become graphite, so any other fragments can jam the face, and delay that by over 100 K. Near or below the simulated amounts of Si*, DFT's layers rebuild the face or react, so their saturation is unsure, and a real face may go on reacting.", "rev-vdW-DF2": {"outcomes": {"50 to 200 °C": "no growth of PtSi", "225 to 475 °C": "no growth of PtSi, with solid C favoured", "500 to 525 °C": "no growth of PtSi, with solid SiC favoured", "550 to 575 °C": "no growth of PtSi, with solid C favoured", "600 °C": "no growth of PtSi, with solid SiC favoured", "625 °C": "self-limited growth, with solid SiC favoured", "650 °C": "self-limited growth, with solid C favoured"}, "°C": [100, 150, 200, 250, 300, 350, 400], "Pt in a cycle": [0.0063, 0, 0, 0, 0, 0, 0], "Si in a cycle": [0.0063, 0, 0, 0, 0, 0, 0], "Pt from the precursor alone, with no sink for its carbon": [0.0066, 0, 0, 0.012, 0, 0, 0], "Pt from the precursor alone, if its residues can form solids, and its carbon graphite, with no barrier": [0.0066, 0, 0, 0.012, 0, 0, 0], "still_changing_in_the_last_cycle": "250 °C", "where_the_layer_swings_from_cycle_to_cycle_so_that_the_last_ones'_mean_is_given": "650 °C", "C left in broken ligands by its first dose": [8.1, 10, 11, 11, 11, 17, 22], "at_400_°C_where_the_cycles_give_no_growth": {"left_on_each_nm2": {"Si*": 16, "CH2CCHCHCHCHCC*": 2.7, "CH2CCHCH*": 0.13, "CHCHCC*": 0.12}, "most_limiting_step": "None was found within a few cycles, but making CH2CCHC* → CH2C* + CHC* ten times faster both ways helps later. Over the last 20 of 200 more cycles the mean growth is 4.6e-06 with that haste, and 2.6e-06 without. No other step was followed so long."}}, "r²SCAN+rVV10": {"outcomes": {"50 to 250 °C": "no growth of PtSi", "275 °C": "no growth of PtSi, with solid C favoured", "300 °C": "no growth of PtSi, with solid SiC favoured", "325 to 425 °C": "no growth of PtSi, with solid C favoured", "450 to 650 °C": "no growth of PtSi, with solid SiC favoured"}, "°C": [100, 150, 200, 250, 300, 350, 400], "Pt in a cycle": [0, 0, 0.0051, 0, 0, 0, 0], "Si in a cycle": [0.005, 0, 0.0051, 0, 0, 0, 0], "Pt from the precursor alone, with no sink for its carbon": [0, 0, 0.006, 0, 0, 0, 0], "Pt from the precursor alone, if its residues can form solids, and its carbon graphite, with no barrier": [0, 0, 0.006, 0, 0, 0, 0], "C left in broken ligands by its first dose": [0.85, 9.7, 11, 11, 17, 23, 23], "at_400_°C_where_the_cycles_give_no_growth": {"left_on_each_nm2": {"Si*": 16, "CH2CCHCHCHCHCC*": 2.9}, "most_limiting_step": "The face is still slowly filling with C, of which the doses remove less than they bring."}}, "optB88-vdW": {"outcomes": {"50 to 200 °C": "no growth of PtSi", "225 to 450 °C": "no growth of PtSi, with solid C favoured", "475 to 600 °C": "no growth of PtSi, with solid SiC favoured", "625 °C": "self-limited growth, with solid SiC favoured", "650 °C": "unlimited growth, with solid C favoured"}, "°C": [100, 150, 200, 250, 300, 350, 400], "Pt in a cycle": [0, 0, 0, 0, 0, 0, 0], "Si in a cycle": [0, 0, 0, 0, 0, 0, 0], "Pt from the precursor alone, with no sink for its carbon": [0.012, 0, 0, 0.014, 0, 0, 0], "Pt from the precursor alone, if its residues can form solids, and its carbon graphite, with no barrier": [0.012, 0, 0, 0.014, 0, 0, 0], "still_changing_in_the_last_cycle": "250 and 600 °C", "C left in broken ligands by its first dose": [8.6, 10, 11, 11, 12, 19, 23], "at_400_°C_where_the_cycles_give_no_growth": {"left_on_each_nm2": {"Si*": 16, "CH2CCHCHCHCHCC*": 2.9}, "most_limiting_step": "The face is still slowly filling with C, of which the doses remove less than they bring."}}, "RPBE": {"outcomes": {"50 to 200 °C": "no growth of PtSi", "225 to 550 °C": "no growth of PtSi, with solid C favoured", "575 °C": "self-limited growth, with solid C favoured", "600 to 650 °C": "unlimited growth, with solid C favoured"}, "°C": [100, 150, 200, 250, 300, 350, 400], "Pt in a cycle": [0, 0, 0, 0, 0.0056, 0, 0], "Si in a cycle": [0, 0, 0.0063, 0, 0.0057, 0, 0], "Pt from the precursor alone, with no sink for its carbon": [0, 0, 0.0071, 0, 0.008, 0, 0], "Pt from the precursor alone, if its residues can form solids, and its carbon graphite, with no barrier": [0, 0, 0.0071, 0, 0.008, 0, 0], "still_changing_in_the_last_cycle": "300 °C", "C left in broken ligands by its first dose": [0, 0, 0.035, 0.86, 4.3, 4.2, 4.2], "at_400_°C_where_the_cycles_give_no_growth": {"left_on_each_nm2": {"Si*": 11, "CH2CCHCHCHCHCC*": 2.5}, "most_limiting_step": "Pt(CH3)2(cod)* → Pt(CH3)2* + cod*, in the dose and purge of Pt(CH3)2(cod). Its barrier on the bare face is 0.67 eV. Made ten times faster both ways, it raises the growth a few cycles later from 4.1e-05 to 0.00039, the most of 17 tried that pile up no residue. Over the last 20 of 200 more cycles the mean growth is 0.00039 with that haste, and 3.9e-05 without."}}, "rev-vdW-DF2, if every adsorbate crowds every other": {"50 to 375 °C": "no growth of PtSi", "400 to 600 °C": "no growth of PtSi, with solid C favoured", "625 °C": "self-limited growth, off the film's composition, with solid C favoured", "650 °C": "no growth of PtSi"}}, "one_simulated_cycle": {"about": "Cycle 28 of rev-vdW-DF2's simulation at 625 °C, on each nm². Only the largest amounts are given.", "doses": [{"dose": "Pt(CH3)2(cod)", "gases_given_off_less_taken_up": {"H2(g)": 1.4, "Pt(CH3)2(cod)(g)": -0.51, "CH3(g)": 0.5, "C2H2(g)": 0.26, "C2H4(g)": 0.24}, "left_after_its_purge": {"Si*": 16, "CHCHCC*": 2.6, "CCHCC*": 1.7, "CH2CCHCHCHCHCC*": 0.17}, "change_in_solids": {"PtSi(s)": 0.42}}, {"dose": "SiH4", "gases_given_off_less_taken_up": {"C2H2(g)": 1.8, "H2(g)": 0.93, "SiH4(g)": -0.51}, "left_after_its_purge": {"Si*": 16, "CCHCC*": 3.0, "CHCHCC*": 0.78}, "change_in_solids": {"PtSi(s)": 0.083}}]}, "simulated_window_up_to_400_°C": {"rev-vdW-DF2": "none", "r²SCAN+rVV10": "none", "optB88-vdW": "none", "RPBE": "none", "agreement": "No functional has one.", "rev-vdW-DF2, if every adsorbate crowds every other": "none"}}